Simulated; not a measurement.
{"formula": "K3U4O12", "space_group": "R-3m", "property": "electric field gradients and quadrupole couplings", "method": {"name": "r²SCAN+U (U = 1 eV on uranium)", "program": "dft", "known_error": "In our tests on 74 crystals, none a known magnet or with a U, 83 quadrupole couplings lay typically 10% from the measured ones, but small ones can be far off, and in four salts with nearly degenerate d orbitals Fe's Mössbauer splittings were mostly 1.6 to 3 times too large."}, "notes": ["The gradients are for atoms at rest. Vzz is the tensor's principal value of largest size. A coupling is the size of eQVzz/h, for the isotope's tabulated quadrupole moment Q (Stone, IAEA, INDC(NDS)-0833, 2021). A site's number counts its element's sites in the structure's order.", "Spin–orbit coupling is left out, which can move the gradients at and beside U. In our tests it moved some heavy elements' by next to nothing, and Bi's in Bi₂Se₃ by over half.", "The gradients are those of the magnetic state, whose order, uneven filling of the orbitals or slight distortion can give a site a gradient or an asymmetry that the structure's symmetry forbids. Where it makes a site's atoms differ, the largest is given. An NQR line leaves out the hyperfine field of that order, which would split it.", "The remaining notes are on the crystal's structure and ground state.", "The ground state's moments on uranium are the spins alone, without the orbital moments that spin–orbit coupling brings. The real moments on uranium, and their order, may be quite different, or they may vanish.", "In our tests on UO₂, CeO₂ and CeF₃, the gap in r²SCAN+U was about 1 to 3 eV too narrow (against the measured gaps in Chen and Kaltsoyannis, J. Phys. Chem. C 126, 11426, 2022; Lukens et al., Chemical Science, 2023; and Itoh et al., Journal of Luminescence, 2009).", "With spin–orbit coupling a gap in r²SCAN+U is usually too narrow, so it needn't be nearer the real one than the gap without.", "r²SCAN+U can choose the wrong magnetic order, or give one to a crystal that really has none.", "With a U, an order of the f orbitals can distort a crystal far more than it really does."], "caution": "The crystal's structure or ground state is in some doubt; see the notes after the results.", "structure": {"cell": {"a": 12.066, "c": 7.417}, "sites": [["K", "9d", 0.5, 0, 0.5], ["U", "3a", 0, 0, 0], ["U", "9e", 0.5, 0, 0], ["O", "18g", 0.2557, 0, 0.5], ["O", "18h", 0.0829, 0.9171, 0.1559]], "relaxed_in": "r²SCAN+U (U = 1 eV on uranium)", "starting_structure": "a calculated one from the Alexandria database"}, "values": {"sites": {"K": {"Vzz_1e21_V_per_m2": 0.4, "asymmetry": 0.37, "Vzz_axis": "at 90° to its shortest bond (to O)", "isotope": "39K", "quadrupole_coupling_size_MHz": 0.59, "highest_NQR_line_MHz": 0.302}, "U1": {"Vzz_1e21_V_per_m2": null}, "U2": {"Vzz_1e21_V_per_m2": null}, "O1": {"Vzz_1e21_V_per_m2": 1.9, "asymmetry": 0.31, "isotope": "17O", "quadrupole_coupling_size_MHz": 1.17, "highest_NQR_line_MHz": 0.346}, "O2": {"Vzz_1e21_V_per_m2": 2.62, "asymmetry": 0.18, "isotope": "17O", "quadrupole_coupling_size_MHz": 1.62, "highest_NQR_line_MHz": 0.484}}}, "ground_state": {"method": "r²SCAN+U", "program": "dft", "energy_above_hull_meV_per_atom": 23, "magnetic_order": "antiferromagnetic"}, "notes_on_the_results": {"notes": ["In 10²¹ V/m², Vzz comes out as +14.4 (asymmetry 0.00) at U1 and +16.1 (asymmetry 0.37) at U2. That isn't given as a value, since the f shell may be partly filled, and this calculation can't be relied on for which of its orbitals are filled.", "The remaining notes are on the crystal's structure and ground state.", "The crystal's relaxation began in space group Im-3m with 19 atoms in the primitive cell, and didn't keep that symmetry.", "The electrons with a U may settle in several states, and this is the lowest that a search found in this cell.", "The ground state's band edges weren't searched for again with spin–orbit coupling, so its gap with that may be too wide."]}, "run_times": {"this_property": ["r²SCAN+U single point with electric field gradients (38 atoms, 54 k-points, spin-polarised): 55 s on 16 vCPUs (Intel Xeon)."]}}